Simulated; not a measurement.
{"formula": "K3Ca2HgF9", "space_group": "P-3m1", "property": "effective masses", "method": {"name": "r²SCAN without spin–orbit coupling or phonons, as the bare bands' conductivity masses, averaged over each edge's carriers at 300 K", "program": "The DFT code and BoltzTraP2 26.3.1", "known_error": "We have no test on bands as narrow as its holes', whose masses depend strongly on the functional, and whose real carriers often hop as small polarons, while in our tests the electrons' masses of 12 semiconductors were 8% off HSE06's."}, "notes": ["A carrier's mass is the harmonic mean over directions.", "The distance to the next band is the least at one k-point, among the states within 0.1 eV of the edge.", "Spin–orbit coupling on its heavy atoms can change the masses markedly.", "The remaining notes are on the crystal's structure and ground state.", "The gap of a halide in r²SCAN is typically 25 to 35% too narrow, by our tests.", "With spin–orbit coupling a gap in r²SCAN is usually too narrow, so it needn't be nearer the real one than the gap without."], "values": {"electron_mass_mₑ": 1.0, "electron_masses_by_direction_mₑ": {"in the ab plane": 0.97, "along c": 1.2}, "electron_density_of_states_mass_mₑ": 0.98, "effective_density_of_conduction_states_at_300_K_per_cm3": 2.4e+19, "conduction_bottom_at": "Γ", "distance_to_the_next_conduction_band_eV": 2.68, "hole_mass_mₑ": 13, "hole_masses_by_direction_mₑ": {"in the ab plane": 12, "along c": 16}, "hole_density_of_states_mass_mₑ": 23, "effective_density_of_valence_states_at_300_K_per_cm3": 2.8e+21, "valence_top_at": "A", "distance_to_the_next_valence_band_eV": 0.0}, "structure": {"cell": {"a": 6.295, "c": 7.709}, "sites": [["K", "1a", 0, 0, 0], ["K", "2d", "1/3", "2/3", 0.3546], ["Ca", "2d", "1/3", "2/3", 0.84], ["Hg", "1b", 0, 0, 0.5], ["F", "3e", 0.5, 0, 0], ["F", "6i", 0.1715, 0.8285, 0.6668]], "relaxed_in": "r²SCAN", "starting_structure": "a calculated one from the Alexandria database"}, "ground_state": {"method": "r²SCAN", "program": "dft", "energy_above_hull_meV_per_atom": 49, "magnetic_order": "none"}, "notes_on_the_results": {"notes": ["Two bands meet at the valence top, to within 5 meV."]}, "run_times": {"this_property": ["r²SCAN single point with band energies, 3 runs (15 atoms, 36 k-points): from 6 s (bands at 1 k-point) to 19 s (bands at 31 k-points) on 4 vCPUs (Intel Xeon), summing to 41 s.", "r²SCAN single point with band energies, 3 runs (15 atoms, 36 k-points): from 16 s (bands at 181 k-points) to 57 s (bands at 320 k-points) on 16 vCPUs (Intel Xeon), summing to 93 s.", "BoltzTraP2, band interpolation and Boltzmann transport (15 atoms, 3 bands, 214 irreducible k-points): 3 s on 4 vCPUs (AMD EPYC).", "Together these used 28 vCPU-minutes."]}}